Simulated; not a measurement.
{"formula": "HgCl", "space_group": "I4/mmm", "property": "relaxed structure and ground state", "method": {"name": "BLYP", "program": "dft", "in_general": "The crystal is relaxed with density functional theory in a plane-wave PAW code, using BLYP, a GGA functional, with spin. DFT starts from a learned potential's guess (PET-MAD or PET-OMat) where that lies near the starting structure, and from the starting structure too where the guess goes far. A few collinear magnetic orders are tried wherever a moment survives, and the relaxation keeps the starting symmetry unless such an order lowers it. All this is at 0 K, for perfectly ordered crystals, without zero-point energy, spin–orbit coupling, a Hubbard U or long-range dispersion forces."}, "caution": "Some of these results are doubtful; see the notes after them.", "values": {"volume_Å3_per_atom": 35.92, "density_g_per_cm3": 5.46, "formation_energy_eV_per_atom": -0.464, "band_gap_eV": 2.88, "least_direct_gap_eV": 3.14, "magnetic_order": "none"}, "structure": {"cell": {"a": 5.065, "c": 11.203}, "sites": [["Hg", "4e", 0, 0, 0.1171], ["Cl", "4e", 0, 0, 0.3354]], "relaxed_in": "BLYP", "starting_structure": "a measured one from the Crystallography Open Database", "before_relaxation": {"space_group": "I4/mmm", "cell": {"a": 4.479, "c": 10.905}, "sites": [["Hg", "4e", 0, 0, 0.119], ["Cl", "4e", 0, 0, 0.3356]]}}, "measured": ["Measured at an unlisted temperature: a = 4.479 Å and c = 10.905 Å (Calos et al., Zeitschrift für Kristallographie 187, 305, 1989; COD 9008395). The relaxed volume is 31.4% larger. In the measured cell, the relaxed fractional coordinates put every atom within 0.03 Å of its measured place."], "notes_on_the_results": {"notes": ["Relaxed HgCl: space group I4/mmm, 4 atoms in the primitive cell, 35.92 Å³ per atom, 5.46 g/cm³", "Neighbours: Hg has 1 Cl at 2.44 Å and 1 Hg at 2.62 Å (Cl–Hg–Hg 180°) [4 more Cl at 3.62 Å]. Cl has 1 Hg at 2.44 Å.", "The strongest bonds, judged by their lengths, form separate Hg₂Cl₂ groups, and the shortest contact between those is Hg–Cl at 3.62 Å.", "Formation energy: −0.464 eV per atom, from solid Hg (space group R-3m) and Cl₂ molecules.", "Magnetism: no moments survive from a start with parallel spins.", "Band gap (BLYP): 2.88 eV, indirect, from the zone-boundary point k = (0.5, 0, 0.5) to a point near k = (0.01, 0, 0.68). The least direct gap is 3.14 eV, at a point near k = (0.01, 0, 0.68). Here k is in the reciprocal axes of the conventional cell."], "on_the_method": {"caveats": ["Its layers, chains or molecules are all but unbound in this functional, so its volume probably depends on where the relaxation stopped."]}}, "run_times": {"this_calculation": ["BLYP single point (4 atoms, 75 k-points, spin-polarised): 7 s on 4 vCPUs (Intel Xeon).", "BLYP relaxation, 3 runs (4 atoms): from 5 s (75 k-points, 2 steps) to 25 s (75 k-points, 11 steps) on 4 vCPUs (Intel Xeon), summing to 41 s.", "BLYP single point with band energies, 3 runs (4 atoms, 75 k-points): from 5 s (bands at 31 k-points) to 9 s (bands at 55 k-points) on 4 vCPUs (Intel Xeon), summing to 20 s.", "Together these used 4.5 vCPU-minutes."]}}